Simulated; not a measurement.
{"material": "Zn(0001) on WSi-ended W₅Si₃(110) (W₅Si₃ structure)", "family": "metal films on silicides and a germanide", "design": {"metal": "Zn(0001)", "substrate": "W5Si3(110):WSi"}, "interface": "Zn(0001) on WSi-ended W₅Si₃(110) (W₅Si₃ structure)", "metal_structure": "hcp", "model": "A clean film on a clean face, at 0 K. It is strained to a common cell with at least six of its atoms to a layer, and never to a smaller one or a multiple of that, even where the two lattices match, so it usually meets the face at many different sites. The work of adhesion is the work to part them, or twice the metal's surface energy if that is less. The contact angle follows from it by the Young–Dupré equation.", "method": "r²SCAN+rVV10 with PAW at 450 eV, in the DFT code. The learned potential PET-MAD searched for the face's reconstruction and the film's placing, and DFT relaxed the lowest that it found, with the ceramic's lower half held and the film's outer layers rigid. There is no dipole correction. Each material's crystal and surface energy, and an insulator's band edges, were calculated once beforehand, and aren't among this design's timed runs.", "check_against_measurements": {"summary": "No measurement of wetting was found for these crystals, so the values are unchecked. On insulating oxides and halides, the same method's changes were 0.73 J/m² off, against 0.84 for predicting none.", "properties": {}}, "known_limit": "The work to part is the strained film's, while the metal's surface energy is the unstrained one. The contact angle, the cap on the work of adhesion and any interface energy therefore mix the two, and may be biased where the strain changes the film's area by over 5%, as it does in this cell. The size of that bias wasn't calculated.", "warnings": ["This face's ending names its highest atoms, or an ionic crystal's highest cation, which needn't make up its whole outer plane."], "caution": "Some of these results are doubtful; see the notes after them.", "work_of_adhesion_J_per_m2": 1.15, "work_to_part_J_per_m2": 2.85, "work_to_part_before_sides_relax_J_per_m2": 3.83, "work_to_part_by_PET_MAD_J_per_m2": 2.68, "given_back_as_sides_relax_J_per_m2": {"film": 0.69, "ceramic": 0.29}, "contact_angle_degrees": 0, "metal_surface_energy_J_per_m2": 0.58, "ceramic_surface_energy_mean_of_both_faces_J_per_m2": 2.75, "first_layer_above_highest_ceramic_atom_angstrom": 2.0, "first_layer_to_nearest_ceramic_atom": {"Zn–W": {"least_angstrom": 2.74, "mean_angstrom": 2.86, "film_atoms": 12, "film_atoms_near_the_least": 12, "near_means_within_angstrom": 0.35}, "Zn–Si": {"least_angstrom": 2.41, "mean_angstrom": 3.44, "film_atoms": 12, "film_atoms_near_the_least": 4, "near_means_within_angstrom": 0.35}}, "in_the_top_angstrom_of_a_cell_of_the_bare_face": "1 Si and 2 W", "area_angstrom2": 66.9, "film_principal_strains": [-0.0017, -0.0582], "angle_as_laid_between_film_shortest_in_plane_bond_and_face_shortest_repeat_degrees": 0.0, "k_mesh": [5, 2, 1], "crystals": ["W₅Si₃ is indexed in I4/mcm, with a = 9.601 Å, c = 4.930 Å, as DFT relaxed it. It started from the Materials Project's entry mp-31219, which PET-MAD relaxed first."], "structure_relaxed_by_PET_MAD": {"cell_angstrom": [[1.683, -4.634, 0.0], [12.762, 4.634, 0.0], [0.0, 0.0, 33.285]], "elements": ["W", "W", "W", "W", "Si", "Si", "W", "W", "W", "W", "Si", "Si", "Si", "Si", "W", "W", "W", "W", "W", "W", "W", "W", "Si", "Si", "W", "W", "W", "W", "Si", "Si", "Si", "Si", "W", "W", "W", "W", "Si", "Si", "W", "W", "W", "W", "Si", "Si", "Si", "Si", "W", "W", "W", "W", "W", "W", "W", "W", "Si", "Si", "W", "W", "W", "W", "Si", "Si", "Si", "Si", "Zn", "Zn", "Zn", "Zn", "Zn", "Zn", "Zn", "Zn", "Zn", "Zn", "Zn", "Zn", "Zn", "Zn", "Zn", "Zn", "Zn", "Zn", "Zn", "Zn", "Zn", "Zn", "Zn", "Zn", "Zn", "Zn", "Zn", "Zn", "Zn", "Zn", "Zn", "Zn", "Zn", "Zn", "Zn", "Zn", "Zn", "Zn", "Zn", "Zn", "Zn", "Zn", "Zn", "Zn", "Zn", "Zn", "Zn", "Zn"], "positions_angstrom": [[9.169, 0.706, 18.031], [3.63, -3.928, 18.029], [11.656, 1.608, 18.035], [6.117, -3.025, 18.036], [11.257, -1.166, 17.917], [4.031, -1.155, 17.916], [13.506, -0.348, 17.091], [6.278, -0.331, 17.092], [9.01, -1.982, 17.09], [1.781, -1.967, 17.088], [8.263, 0.372, 15.712], [2.722, -4.257, 15.711], [12.564, 1.938, 15.714], [5.339, 1.944, 15.714], [9.991, 2.318, 15.647], [4.451, -2.313, 15.652], [10.836, -0.003, 15.651], [3.613, 0.001, 15.645], [9.005, -1.976, 14.346], [1.782, -1.975, 14.345], [11.819, 4.293, 14.344], [6.28, -0.341, 14.345], [9.572, 3.473, 13.382], [4.033, -1.162, 13.382], [11.706, 1.626, 13.301], [4.484, 1.628, 13.301], [9.124, 0.688, 13.302], [3.584, -3.945, 13.302], [1.263, -3.475, 12.292], [6.802, 1.159, 12.293], [0.42, -1.158, 12.293], [7.643, -1.158, 12.293], [9.972, -1.624, 11.274], [2.75, -1.624, 11.274], [10.854, 3.941, 11.274], [5.314, -0.693, 11.274], [10.413, 1.159, 11.167], [3.19, 1.159, 11.167], [12.662, 1.975, 10.247], [7.122, -2.659, 10.247], [8.164, 0.342, 10.247], [0.942, 0.342, 10.247], [9.106, -1.939, 8.897], [1.884, -1.939, 8.897], [13.403, -0.378, 8.897], [6.18, -0.378, 8.897], [10.831, 0.008, 8.89], [3.608, 0.008, 8.89], [9.996, 2.309, 8.89], [4.456, -2.325, 8.89], [8.205, 0.357, 7.539], [2.666, -4.277, 7.539], [12.621, 1.96, 7.539], [7.081, -2.674, 7.539], [10.413, 1.159, 6.473], [4.873, -3.475, 6.473], [10.852, 3.94, 6.581], [5.313, -0.694, 6.581], [9.974, -1.622, 6.581], [2.752, -1.622, 6.581], [13.183, 3.476, 5.501], [7.643, -1.159, 5.501], [1.263, -3.476, 5.5], [6.803, 1.159, 5.5], [7.644, -1.155, 19.313], [8.484, -3.472, 19.378], [10.025, -1.58, 19.966], [11.771, 1.651, 20.79], [10.735, -3.963, 20.786], [12.474, -0.699, 19.967], [14.024, 1.16, 19.313], [15.577, 3.012, 19.964], [14.867, -1.157, 19.373], [16.283, 0.663, 20.783], [18.992, 1.651, 20.791], [19.705, -0.725, 19.966], [6.807, -2.133, 23.165], [7.691, -4.487, 22.372], [9.272, -2.461, 22.355], [11.023, -0.519, 22.219], [8.456, -0.171, 23.164], [11.841, -2.813, 23.068], [13.61, -0.895, 22.366], [15.282, 0.916, 23.164], [12.758, 1.366, 23.167], [16.12, -1.44, 22.347], [17.864, 0.483, 23.062], [17.029, 2.836, 22.216], [7.131, -0.692, 25.415], [7.973, -3.009, 25.415], [9.679, -1.078, 25.415], [11.385, 0.853, 25.415], [10.52, -3.395, 25.415], [12.227, -1.464, 25.415], [13.933, 0.467, 25.415], [15.639, 2.398, 25.415], [14.774, -1.85, 25.415], [16.481, 0.081, 25.415], [18.187, 2.012, 25.415], [19.028, -0.306, 25.415], [6.843, -2.108, 27.785], [7.684, -4.425, 27.785], [9.391, -2.494, 27.785], [11.097, -0.563, 27.785], [8.549, -0.177, 27.785], [11.938, -2.88, 27.785], [13.645, -0.949, 27.785], [15.351, 0.982, 27.785], [12.803, 1.368, 27.785], [16.192, -1.335, 27.785], [17.899, 0.596, 27.785], [17.057, 2.913, 27.785]]}, "structure_relaxed_by_DFT": {"cell_angstrom": [[1.683, -4.634, 0.0], [12.762, 4.634, 0.0], [0.0, 0.0, 33.285]], "elements": ["W", "W", "W", "W", "Si", "Si", "W", "W", "W", "W", "Si", "Si", "Si", "Si", "W", "W", "W", "W", "W", "W", "W", "W", "Si", "Si", "W", "W", "W", "W", "Si", "Si", "Si", "Si", "W", "W", "W", "W", "Si", "Si", "W", "W", "W", "W", "Si", "Si", "Si", "Si", "W", "W", "W", "W", "W", "W", "W", "W", "Si", "Si", "W", "W", "W", "W", "Si", "Si", "Si", "Si", "Zn", "Zn", "Zn", "Zn", "Zn", "Zn", "Zn", "Zn", "Zn", "Zn", "Zn", "Zn", "Zn", "Zn", "Zn", "Zn", "Zn", "Zn", "Zn", "Zn", "Zn", "Zn", "Zn", "Zn", "Zn", "Zn", "Zn", "Zn", "Zn", "Zn", "Zn", "Zn", "Zn", "Zn", "Zn", "Zn", "Zn", "Zn", "Zn", "Zn", "Zn", "Zn", "Zn", "Zn", "Zn", "Zn", "Zn", "Zn"], "positions_angstrom": [[9.177, 0.711, 18.004], [3.638, -3.926, 18.003], [11.641, 1.602, 18.001], [6.1, -3.029, 18.001], [11.25, -1.159, 17.884], [4.029, -1.162, 17.884], [13.502, -0.349, 17.064], [6.276, -0.34, 17.064], [9.002, -1.981, 17.065], [1.777, -1.975, 17.064], [8.267, 0.377, 15.695], [2.727, -4.256, 15.695], [12.554, 1.934, 15.694], [5.33, 1.936, 15.695], [9.988, 2.32, 15.627], [4.45, -2.321, 15.63], [10.83, -0.0, 15.631], [3.611, -0.007, 15.627], [9.002, -1.977, 14.349], [1.78, -1.978, 14.348], [11.82, 4.292, 14.347], [6.28, -0.343, 14.347], [9.569, 3.477, 13.38], [4.032, -1.162, 13.38], [11.707, 1.628, 13.293], [4.485, 1.628, 13.293], [9.117, 0.687, 13.293], [3.577, -3.946, 13.293], [1.262, -3.476, 12.289], [6.801, 1.158, 12.289], [0.42, -1.159, 12.289], [7.643, -1.159, 12.289], [9.972, -1.624, 11.274], [2.75, -1.624, 11.274], [10.854, 3.941, 11.274], [5.314, -0.693, 11.274], [10.413, 1.159, 11.167], [3.19, 1.159, 11.167], [12.662, 1.975, 10.247], [7.122, -2.659, 10.247], [8.164, 0.342, 10.247], [0.942, 0.342, 10.247], [9.106, -1.939, 8.897], [1.884, -1.939, 8.897], [13.403, -0.378, 8.897], [6.18, -0.378, 8.897], [10.831, 0.008, 8.89], [3.608, 0.008, 8.89], [9.996, 2.309, 8.89], [4.456, -2.325, 8.89], [8.205, 0.357, 7.539], [2.666, -4.277, 7.539], [12.621, 1.96, 7.539], [7.081, -2.674, 7.539], [10.413, 1.159, 6.473], [4.873, -3.475, 6.473], [10.852, 3.94, 6.581], [5.313, -0.694, 6.581], [9.974, -1.622, 6.581], [2.752, -1.622, 6.581], [13.183, 3.476, 5.501], [7.643, -1.159, 5.501], [1.263, -3.476, 5.5], [6.803, 1.159, 5.5], [7.635, -1.158, 19.302], [8.478, -3.474, 19.367], [10.026, -1.574, 19.922], [11.724, 1.632, 20.742], [10.76, -3.947, 20.746], [12.46, -0.712, 19.927], [14.019, 1.152, 19.302], [15.586, 3.005, 19.922], [14.863, -1.165, 19.368], [16.309, 0.661, 20.745], [18.946, 1.637, 20.743], [19.689, -0.728, 19.927], [6.8, -2.124, 23.129], [7.68, -4.471, 22.341], [9.267, -2.452, 22.325], [11.027, -0.539, 22.154], [8.46, -0.162, 23.134], [11.85, -2.819, 23.048], [13.61, -0.913, 22.339], [15.29, 0.916, 23.133], [12.758, 1.356, 23.129], [16.123, -1.444, 22.324], [17.868, 0.496, 23.049], [17.018, 2.854, 22.154], [7.136, -0.689, 25.357], [7.977, -3.006, 25.357], [9.684, -1.075, 25.357], [11.39, 0.856, 25.357], [10.525, -3.392, 25.357], [12.231, -1.461, 25.357], [13.938, 0.47, 25.357], [15.644, 2.401, 25.357], [14.779, -1.848, 25.357], [16.485, 0.084, 25.357], [18.192, 2.014, 25.357], [19.033, -0.303, 25.357], [6.848, -2.105, 27.727], [7.689, -4.422, 27.727], [9.395, -2.491, 27.727], [11.102, -0.56, 27.727], [8.554, -0.174, 27.727], [11.943, -2.877, 27.727], [13.649, -0.946, 27.727], [15.356, 0.985, 27.727], [12.808, 1.371, 27.727], [16.197, -1.332, 27.727], [17.903, 0.598, 27.727], [17.062, 2.916, 27.727]]}, "work_of_adhesion_is_capped": "The calculated work to part is larger than the metal's own work of cohesion, so the work of adhesion is the latter. The work to part is the interface's, and a margin of under about 0.1 J/m² doesn't settle which would break first.", "notes_on_the_results": {"warnings": ["The first layer's atoms have moved sideways against one another by 0.6 Å in rms, so that layer has turned or rearranged under the rest of the film, and the results are for that structure. In PET-MAD this placing takes 2.68 J/m² to part, against a median of 2.67 for all 16.", "The first layer has been pulled out of shape. For 2 of its 12 Zn, the nearest atom of the film's other layers is 3.67 Å away, against 2.78 Å as it was laid. Parting the film just behind that layer wasn't calculated.", "In every placing that PET-MAD tried, some atom left its layer, so this interface is not abrupt."]}, "run_times": ["search of a film's placings with PET-MAD (112 atoms): 109 s on 16 vCPUs (AMD EPYC).", "r²SCAN+rVV10 relaxation of a slab, 5 runs (48 to 112 atoms): 40 to 632 s each on 16 vCPUs (AMD EPYC, Intel Xeon)."]}